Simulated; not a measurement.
{"material": "A free film of polar orthorhombic (Pca2₁) HfO2 with (101) faces, 8 layers of cations thick, at its crystal's own lattice, with 5 × (H2O taken up) on each face of the cell", "series": ["A free film of polar orthorhombic (Pca2₁) HfO2 with (101) faces, 8 layers of cations thick, at its crystal's own lattice, with both faces ended alike. What changes is the ending.", "A free film of HfO2 with faces that come from the fluorite cube's {110}, 8 layers of cations thick, at its crystal's own lattice, with 5 × (H2O taken up) on each face of the cell. What changes is the phase and its face.", "A free film of polar orthorhombic (Pca2₁) HfO2 with (101) faces, 8 layers of cations thick, at its crystal's own lattice, with n × (H2O taken up) on each face of the cell. What changes is the number n.", "A free film of a compound in the phase polar orthorhombic (Pca2₁) with (101) faces, 8 layers of cations thick, at its crystal's own lattice, with 5 × (H2O taken up) on each face of the cell. What changes is the compound."], "method": "Plane-wave PAW DFT in VASP 6.6.1, with static nuclei and a 600 eV cutoff, on a neutral periodic film of Hf16O42H20 with 14 Å of vacuum and a dipole correction. It was cut from the crystal's r²SCAN+rVV10 structure (indexed on a cell of 5.225, 5.015 and 5.038 Å at 90.0°, 90.0° and 90.0°), with a face of 5.015 × 7.258 Å at 90.0°. Energies are on a 2×1 k-mesh that is shifted off Γ. Levels are on a 2×2 one with Γ, which can miss a band's edge, and so are HSE06's energies, as differences from r²SCAN+rVV10's. One-shot HSE06 is HSE06's energy and levels on r²SCAN+rVV10's orbitals, without self-consistency. There is no vibrational energy, substrate or electrode. The learned potential PET-MAD, with an electrostatic term of ours, relaxed 2815 arrangements of a face on 2 cuts of the crystal, with the inside held, and then 92 whole films. It also relaxed 9 starts made from the forms that like films take at another thickness or strain, in a smaller cell or in a like compound. This film comes from such a start. With steps from PET-MAD, r²SCAN+rVV10 relaxed 7 structures, and this is the lowest that keeps the phase. The others ended +0.08, +0.10, +0.12, +0.19, +0.30 and +0.54 eV from it. No larger cell was searched, and no other phase unless this film or a like one fell into it. Every atom was free, with no symmetry. The other functionals' values are single points on that structure and on its crystal's. By our own marks, a film keeps its phase if at most a twentieth of its middle layers' bonds break, as few are new, and as vectors they lie within 0.35 Å of the crystal's on average. A bond that moves by over 1.2 Å counts as broken.", "known_errors": ["r²SCAN+rVV10's adsorption energies of water, with no vibrations, against 10 heats measured on oxides' powders: 39% off on average (our mark is 25%), and 10 are too large in size; the changes between them are 59% off (mark 50%), and 26 of 33 go the right way. This missed our marks.", "r²SCAN+rVV10's adsorption energies of water and ammonia, with no vibrations, against 6 from thermal desorption off single faces of TiO2 and MgO: 24% off on average (our mark is 25%), and 5 are too large in size; the changes between them are 40% off (mark 50%), and 6 of 6 go the right way. This met our marks.", "r²SCAN+rVV10's surface energies with water, against 7 measured on powders: 62% off on average (our mark is 25%), and 0 are too large in size; the changes between them are 92% off (mark 50%), and 13 of 17 go the right way. This missed our marks.", "The crystals' ionisation energies in HSE06, one-shot or self-consistent, against 9 from photoemission on oxides and GaN: 7% off on average (our mark is 10%), and 3 are too large in size; the changes between them are 71% off (mark 50%), and 24 of 27 go the right way. This missed our marks.", "A search with twice the effort, from another seed, found a lower form, by over 0.02 J/m², in 3 of 34 films with an ending or moved ions that keep their phase. The largest gain was 0.09 J/m², or 8% of their mean surface energy.", "The records give the forms so found, but a film with no such start may have missed as much.", "With hydrogen on the faces, the levels depend on which of several nearly tied arrangements is lowest. In 33 of our first 94 watered films with several forms, those within 0.1 eV of each other differed by over 0.5 eV in the vacuum's step, and by up to 1.9 eV, or 30% of an ionisation energy.", "In PBEsol, Quantum ESPRESSO's energies for each area differ from VASP's by 1.1% on average, in 82 of our bare films.", "On average over the 348 of our bare HfO2 films that had both, one-shot HSE06 differs from self-consistent HSE06 by 0.3% in the energy for each area, +0.05 eV (+0.6%) in the ionisation energy and +0.13 eV (+2.5%) in the gap.", "Another code, our DFT code, with its own PAW files, puts the polar, antipolar and tetragonal crystals' r²SCAN+rVV10 energies over the monoclinic's within 2.1 meV per cation of VASP's, and within 3.5%."], "doubts": ["Some of these results are doubtful; see the notes after them."], "thickness_at_the_crystal's_density_nm": 1.45, "r²SCAN+rVV10_phase": "Of the 81 bonds that its middle has as cut, it has broken 0, and it has made 1 new. As vectors they lie 0.18 Å from the crystal's. The coordination there is 6.6. So it keeps its phase.", "energies": {"about": "The film's energy over that of its crystal and the gases, for the area of its two faces, so it's their mean. The cell takes up 10 H2O, as free molecules at 0 K.", "excess_energy_J_per_m2": {"r²SCAN+rVV10": -0.638, "r²SCAN": -0.613, "PBEsol": -0.736, "LDA": -1.305, "one-shot HSE06": -0.427}, "the_compound's_usual_phase": "monoclinic (P2₁/c)", "the_film's_energy_over_that_phase's_crystal_and_the_gases_meV_per_cation": {"r²SCAN+rVV10": -136.4, "r²SCAN": -112.5, "PBEsol": -149.0, "LDA": -321.9, "one-shot HSE06": -49.3}, "its_own_crystal's_part_of_that_meV_per_cation": {"r²SCAN+rVV10": 44.8, "r²SCAN": 61.7, "PBEsol": 60.0, "LDA": 48.6, "one-shot HSE06": 71.9}, "coverage": "13.74 × (H2O taken up) per nm²", "energy_of_the_change_from_the_bare_film_eV": {"for": "each (H2O taken up)", "r²SCAN+rVV10": -1.366, "r²SCAN": -1.232, "PBEsol": -1.229, "LDA": -1.595, "one-shot HSE06": -1.071, "methods_agree_on_the_sign": "yes"}}, "r²SCAN+rVV10_stress": {"about": "The film's stress beyond its crystal's, as the mean of its two faces. It's positive where a face would shrink, and x is along the cell's first axis.", "excess_stress_N_per_m": {"xx": -1.98, "yy": -1.33, "xy": -0.43}}, "r²SCAN+rVV10_polarisation": {"the_crystal's_bound_charge_by_formal_charges": "0.91 e on each face of the cell (40 μC/cm²), positive on the bottom", "cations'_mean_shift_against_the_anions_along_x_y_and_the_normal_A": {"in_the_crystal": [0.0, -0.199, -0.207], "in_the_film's_middle": [0.01, -0.16, -0.071]}, "about_that_shift": "The film's is the crystal's, plus the mean change in each middle cation's offset from the centre of the 8 anions that are its nearest in the unstrained crystal.", "that_shift_in_the_middle_along_the_crystal's_as_percent_of_it": 56}, "levels_eV": {"the_top's_vacuum_over_the_bottom's": {"r²SCAN+rVV10": 4.06, "r²SCAN": 4.07, "PBEsol": 3.86, "LDA": 3.89}, "about_the_edges": "Against the vacuum beside each face. The film's own edges are its last filled and first empty levels, wherever in the film they lie. The crystal's edges are those of the bulk, placed by the mean potential at the middle layers' cations, so they leave out surface states and confinement.", "the_film's_own_edges": {"r²SCAN+rVV10": {"top": {"ionisation_energy": 7.66, "electron_affinity": 4.65}, "bottom": {"ionisation_energy": 3.6, "electron_affinity": 0.59}, "gap": 3.01}, "one-shot HSE06": {"top": {"ionisation_energy": 8.46, "electron_affinity": 4.68}, "bottom": {"ionisation_energy": 4.4, "electron_affinity": 0.62}, "gap": 3.79}}, "the_crystal's_edges": {"r²SCAN+rVV10": {"top": {"ionisation_energy": 8.55, "electron_affinity": 3.64}, "bottom": {"ionisation_energy": 4.49, "electron_affinity": -0.42}, "gap": 4.91}, "one-shot HSE06": {"top": {"ionisation_energy": 9.3, "electron_affinity": 3.15}, "bottom": {"ionisation_energy": 5.24, "electron_affinity": -0.91}, "gap": 6.15}}, "change_in_the_crystal's_ionisation_energy_from_the_bare_film_as_the_faces'_mean": {"r²SCAN+rVV10": -0.26, "one-shot HSE06": -0.26, "methods_agree_on_the_sign": "yes"}}, "r²SCAN+rVV10_structure": {"about": "Coordinations are Hoppe's effective ones, with their weighted bond lengths. An anion's charge is Bader's, with its hydrogens'. A face's anions are those down to 1.2 Å under its outer layer of cations.", "space_group_within_0.05_A": "P1", "its_cut_leaves_two_like_faces": false, "the_crystal": {"coordination": 6.8, "bond_A": 2.131, "bader_charge_e": 2.66, "anions": ["4 O on 3 cations at 2.10 Å, -1.32 e", "4 O on 4 cations at 2.17 Å, -1.34 e"]}, "layers_of_cations_from_the_top": {"coordination": [6.6, 6.7, 6.5, 6.6, 6.5, 6.7, 6.5, 6.6], "bond_A": [2.124, 2.128, 2.119, 2.122, 2.117, 2.126, 2.116, 2.114], "bader_charge_e": [2.69, 2.67, 2.66, 2.67, 2.66, 2.66, 2.66, 2.68]}, "spacings_between_them_A": [1.843, 1.829, 1.837, 1.833, 1.843, 1.856, 1.667], "their_changes_from_the_crystal's_percent": [1.6, 0.8, 1.3, 1.1, 1.6, 2.4, -8.1], "each_face's_anions_and_any_foreign_ones_inside": {"top": ["3 O on 3 cations at 2.09 Å, -1.31 e", "2 OH on 1 cation at 2.09 Å, -0.67 e", "2 OH on 2 cations at 2.13 Å, -0.68 e", "2 OH2 on 0 cations, -0.00 e", "1 OH2 on 1 cation at 2.21 Å, -0.01 e"], "bottom": ["2 O on 3 cations at 2.08 Å, -1.31 e", "2 OH on 1 cation at 2.10 Å, -0.69 e", "1 OH on 2 cations at 2.14 Å, -0.68 e", "1 OH on 3 cations at 2.26 Å, -0.69 e", "2 OH2 on 0 cations, -0.01 e", "1 OH2 on 1 cation at 2.26 Å, -0.01 e"]}, "cell_A": [[5.015, 0.0, 0.0], [0.0, 7.258, 0.0], [0.0, 0.0, 35.5]], "fractional_positions": {"H": "0.7970 0.8929 0.8021; 0.2357 0.9265 0.7832; 0.8608 0.7692 0.7692; 0.4799 0.8608 0.7591; 0.4661 0.1367 0.7520; 0.9164 0.3675 0.7464; 0.5423 0.5827 0.7363; 0.2982 0.2868 0.7297; 0.1102 0.9652 0.7106; 0.0701 0.5202 0.6983; 0.6505 0.7645 0.2937; 0.8615 0.3428 0.2927; 0.6860 0.0652 0.2705; 0.0384 0.1494 0.2567; 0.4264 0.6245 0.2555; 0.9647 0.6597 0.2522; 0.4279 0.1332 0.2465; 0.8051 0.8345 0.2408; 0.2347 0.4050 0.2389; 0.1818 0.3200 0.1979", "O": "0.9420 0.8211 0.7919; 0.4172 0.9635 0.7751; 0.4890 0.2484 0.7347; 0.6227 0.7016 0.7320; 0.0007 0.3397 0.7227; 0.9288 0.9702 0.7017; 0.0781 0.6080 0.6766; 0.4840 0.9980 0.6735; 0.5728 0.4763 0.6734; 0.0580 0.2338 0.6479; 0.4527 0.7357 0.6263; 0.9334 0.8470 0.6252; 0.5249 0.2495 0.6212; 0.9475 0.4902 0.5947; 0.5357 0.9880 0.5753; 0.0622 0.1037 0.5725; 0.4726 0.5145 0.5713; 0.0554 0.7505 0.5423; 0.4715 0.2494 0.5245; 0.9442 0.3638 0.5204; 0.5297 0.7721 0.5191; 0.9467 0.0110 0.4908; 0.5331 0.5057 0.4727; 0.0584 0.6199 0.4682; 0.4695 0.0355 0.4680; 0.0585 0.2708 0.4381; 0.4763 0.7709 0.4225; 0.9519 0.8768 0.4174; 0.5393 0.2872 0.4160; 0.9898 0.5222 0.3800; 0.4928 0.5537 0.3698; 0.5243 0.0186 0.3687; 0.0412 0.1317 0.3638; 0.0468 0.7984 0.3335; 0.4228 0.2896 0.3230; 0.5318 0.7821 0.3153; 0.8802 0.4312 0.3129; 0.9710 0.0920 0.2797; 0.2649 0.5676 0.2652; 0.4892 0.0387 0.2642; 0.7831 0.7058 0.2466; 0.2184 0.2862 0.2234", "Hf": "0.7345 0.2206 0.6833; 0.7094 0.7500 0.6763; 0.2744 0.4740 0.6314; 0.2705 0.0079 0.6244; 0.7421 0.7360 0.5803; 0.7353 0.2682 0.5725; 0.2669 0.9954 0.5280; 0.2708 0.5276 0.5213; 0.7417 0.2541 0.4760; 0.7360 0.7877 0.4700; 0.2735 0.5126 0.4247; 0.2720 0.0461 0.4175; 0.7486 0.7757 0.3732; 0.7223 0.2984 0.3645; 0.2441 0.5510 0.3243; 0.2677 0.0272 0.3195"}}, "notes_on_the_results": {"doubts": ["The first empty level of the film lies so near the vacuum's that it may be a state of the vacuum.", "By formal charges, the crystal's polarisation and any moved ions leave over 11 μC/cm² on each face. So its energy and stress include those of the field and the changed polarisation throughout it, and aren't its faces' own.", "The bare film that its change counts from is only metastable, 0.27 J/m² over one that has left the phase, in r²SCAN+rVV10.", "Some of its molecules are on no cation, and can turn at little cost, so its levels and the vacuum's step are those of just one of many nearly tied arrangements."]}, "run_times": ["a crystal's r²SCAN+rVV10 relaxation in VASP, with steps from PET-MAD, 6 runs (12 atoms): 264 to 519 s each on 8 vCPUs (AMD EPYC).", "a search of the faces with the learned potential PET-MAD, 6 runs (48 to 78 atoms): 256 to 2,459 s each on 16 vCPUs (AMD EPYC, Intel Xeon).", "a film's r²SCAN+rVV10 relaxation in VASP, with steps from PET-MAD, 12 runs (48 to 78 atoms): 346 to 2,170 s each on 16 vCPUs (AMD EPYC, Intel Xeon).", "relaxations with the learned potential PET-MAD, 7 runs (48 to 78 atoms): 58 to 105 s each on 8 vCPUs (AMD EPYC, Intel Xeon).", "a film's single points in VASP, in r²SCAN+rVV10, r²SCAN, PBEsol and the LDA, with Bader's charges by critic2, 2 runs (48 to 78 atoms): 699 to 894 s each on 16 vCPUs (AMD EPYC, Intel Xeon).", "a film's one-shot HSE06 single point in VASP, after one in r²SCAN+rVV10, 2 runs (48 to 78 atoms): 461 to 1,237 s each on 16 vCPUs (Intel Xeon).", "a crystal's single points in VASP, in r²SCAN+rVV10, r²SCAN, PBEsol and the LDA, with Bader's charges by critic2, 2 runs (12 atoms): 183 to 257 s each on 8 vCPUs (AMD EPYC).", "a crystal's one-shot HSE06 single point in VASP, after one in r²SCAN+rVV10, 3 runs (12 atoms): 124 to 227 s each on 8 vCPUs (AMD EPYC).", "a crystal's r²SCAN+rVV10 relaxation in VASP, with steps from PET-MAD, 3 runs (12 to 24 atoms): 415 to 482 s each on 16 vCPUs (AMD EPYC).", "a crystal's single points in VASP, in r²SCAN+rVV10, r²SCAN, PBEsol and the LDA, with Bader's charges by critic2 (12 atoms): 176 s on 16 vCPUs (AMD EPYC).", "a film's HSE06 single point in VASP, after one in r²SCAN+rVV10 (48 atoms): 3,034 s on 32 vCPUs (Intel Xeon).", "a crystal's HSE06 single point in VASP, after one in r²SCAN+rVV10 (12 atoms): 751 s on 32 vCPUs (AMD EPYC).", "a molecule's r²SCAN+rVV10 relaxation in VASP, and its single points in the other functionals (3 atoms): 457 s on 16 vCPUs (AMD EPYC)."]}